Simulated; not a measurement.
{"formula": "SrCaRh", "space_group": "Cmce", "property": "Bader charges", "method": {"name": "r²SCAN, with Bader's analysis of the density", "program": "our DFT code", "known_error": "In our tests on over 100 crystals, our DFT code's and VASP's mean charges of an element differed by 0.01 e in the median, and by about 0.3 e at most, in perchlorates, where our DFT code's match a calculation with all the electrons."}, "notes": ["A Bader charge is not an oxidation state: in a salt it's usually smaller, and in an alloy it also counts how the atoms share the space.", "Our own script averages the atoms' charges, and gives any maximum of the density on a bond between two like atoms of a non-metal or metalloid to those atoms.", "Electrons between the atoms, as in an electride, count as an atom's unless the density has a maximum there."], "caution": "The crystal's structure or ground state is in some doubt; see the notes after the results.", "values": {"mean_charges_e": {"Sr": 1.15, "Ca": 1.12, "Rh": -2.27}, "mean_basin_volumes_Å3": {"Sr": 25.2, "Ca": 19.2, "Rh": 47.2}}, "structure": {"cell": {"a": 7.011, "b": 13.687, "c": 7.632}, "sites": [["Sr", "8f", 0, 0.2012, 0.1155], ["Ca", "8e", 0.25, 0.468, 0.25], ["Rh", "8f", 0, 0.0947, 0.4685]], "relaxed_in": "r²SCAN", "starting_structure": "a calculated one from the Alexandria database"}, "ground_state": {"method": "r²SCAN", "program": "our DFT code", "energy_above_hull_meV_per_atom": 53, "magnetic_order": "ferromagnetic"}, "notes_on_the_results": {"notes": ["The remaining notes are on the crystal's structure and ground state.", "DFT often gives a metal weak moments that the real one lacks, so this one's may not be real."]}, "run_times": {"this_property": ["Our DFT code, r²SCAN single point with Bader charges (12 atoms, 300 k-points, spin-polarised): 93 s on 16 vCPUs (Intel Xeon)."]}}